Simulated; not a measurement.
{"formula": "MnH3C7O3", "space_group": "P-1", "property": "Bader charges", "method": {"name": "r²SCAN+rVV10, with Bader's analysis of the density", "program": "our DFT code", "known_error": "In our tests on over 100 crystals, our DFT code's and VASP's mean charges of an element differed by 0.01 e in the median, and by about 0.3 e at most, in perchlorates, where our DFT code's match a calculation with all the electrons."}, "notes": ["Sites are numbered by element in the order of the structure's list, and are given only where an element's atoms differ by 0.05 e or more.", "A Bader charge is not an oxidation state: in a salt it's usually smaller, and in an alloy it also counts how the atoms share the space.", "Our own script averages the atoms' charges, and gives any maximum of the density on a bond between two like atoms of a non-metal or metalloid to those atoms.", "The remaining notes are on the crystal's structure and ground state.", "In a crystal of molecules, the gap in r²SCAN+rVV10 was typically 35 to 45% narrower than by G₀W₀ in our tests."], "values": {"mean_charges_e": {"Mn": 1.04, "H": 0.13, "C": 0.32, "O": -1.21}, "charges_of_unlike_sites_e": {"C1": -0.12, "C2": -0.22, "C3": -0.12, "C4": -0.13, "C5": 0.94, "C6": 0.92, "C7": 0.95}, "mean_basin_volumes_Å3": {"Mn": 9.2, "H": 6.0, "C": 10.3, "O": 19.3}}, "structure": {"cell": {"a": 6.597, "b": 6.837, "c": 8.13, "alpha": 74.3, "beta": 77.5, "gamma": 65.68}, "sites": [["Mn", "2i", 0.1694, 0.3657, 0.2203], ["H", "2i", 0.031, 0.0679, 0.1257], ["H", "2i", 0.2335, 0.7044, 0.637], ["H", "2i", 0.2655, 0.2878, 0.7358], ["C", "2i", 0.0114, 0.7605, 0.8817], ["C", "2i", 0.0492, 0.3919, 0.9766], ["C", "2i", 0.1552, 0.6368, 0.7567], ["C", "2i", 0.1692, 0.4163, 0.8063], ["C", "2i", 0.2116, 0.1896, 0.4228], ["C", "2i", 0.2458, 0.5574, 0.2784], ["C", "2i", 0.4442, 0.2121, 0.1338], ["O", "2i", 0.2375, 0.0705, 0.5549], ["O", "2i", 0.2918, 0.6802, 0.3214], ["O", "2i", 0.3823, 0.8887, 0.9281]], "relaxed_in": "r²SCAN+rVV10", "starting_structure": "a measured one from the Crystallography Open Database"}, "ground_state": {"method": "r²SCAN+rVV10", "program": "our DFT code", "energy_above_hull_meV_per_atom": 383, "magnetic_order": "none"}, "notes_on_the_results": {"notes": ["The remaining notes are on the crystal's structure and ground state.", "Its volume ends 6% smaller than in the measured structure from which it began. The calculation leaves out thermal and zero-point expansion."]}, "run_times": {"this_property": ["Our DFT code, r²SCAN+rVV10 single point with Bader charges (28 atoms, 120 k-points): 21 s on 16 vCPUs (AMD EPYC)."]}}